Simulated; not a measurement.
{"what": "The least recoil energy that knocks Ge off a surface, as in sputtering and in the ion step of plasma atomic layer etching", "surface": "bare Ge(100), with buckled dimers (p(2×2)), then modified (added O: 8 in the cell, or 6.3 per nm²)", "kick": "It's given to the Ge atom, along the outward normal.", "series": "Other records change the material, its ending, the modifier, its coverage, the kicked atoms or the angle.", "method": "Born–Oppenheimer molecular dynamics in plane-wave PAW DFT, with r²SCAN in VASP, a cutoff of 400 eV and no dipole correction. It has a shifted 2×2 mesh, Gaussian smearing of 0.08 eV, whose free energy it follows, and the PAW files Ge, H and O.", "search": "The kicked atoms are given one common velocity, and the rest start still, at 0 K. Velocity Verlet moves them on VASP's forces, with no thermostat and a time step that keeps each move under about 0.1 Å. As bonds stretch, the electrons are solved again from spin-polarised starts, and a lower state is taken. A trial near the threshold then goes back to about where that state became the lower. The energy that it still gains is added to the outward motion of the kicked atoms and their ligands. A trial ends once the leading atom has turned back, or has come clear, with whatever it carries, by 2.5 Å more than the covalent radii's sum and at least 4 Å, or by 0.8 Å less once it's over the whole slab and pulled by under 0.2 eV/Å. One that does neither in 1.6 ps or 700 steps, or that nears the slab's next image, counts as not leaving. One that is clear counts as leaving if it has energy to spare. That is its kinetic energy along the normal, less the binding that remains and the numerical drift of the total energy, of which a hot molecule, or one with atoms that weren't kicked, is charged only its rise's share. The binding comes from the slab and the fragment calculated apart, each neutral and as it stands. Kicks are tried until one that takes it off and one that doesn't lie within 6%. That assumes that a stronger kick never does less, which can fail where the atom runs into others or can take them with it. Where that seemed likely, a weaker kick was tried too.", "limits": "This is one site and one direction, and counts only the first flight. What leaves is taken to be neutral, and the electrons stay in their lowest state that was found. Their total spin is free to change, which a real flight may be too quick for, and would then cost more. There are no vibrations, which would spread the threshold, and no spin–orbit coupling, which would lower it for a heavy open-shell atom. It isn't the ion energy at which sputtering begins, since an ion passes on only part of its energy, and that has to be turned outwards.", "check_against_measurements": "Three thresholds in r²SCAN were checked against electron-beam damage. A threshold's largest part is the energy to free an atom, which was checked by 24 elements' cohesive energies, without zero-point or spin–orbit terms. In r²SCAN those are a mean of 0.36 eV (6%) off, and the differences between elements 0.51 eV (25%), of which 94% have the right sign. The three thresholds meet the marks that were set beforehand, but those differences miss theirs, of 20%, so a comparison between elemental solids is rough. Ge's own cohesive energy is 3.89 eV, 0.8% over its sublimation enthalpy at 298 K (CODATA, 1989). Its bonds to other elements weren't checked.", "slab": "Ge₅₆H₁₆O₈, over 128 Å². The slab was cut from the bulk crystal, with 7 atomic layers and an H-capped back. The lowest 2 layers and their H are held. Of the surface before its modification: The p(2×2) buckling stands in for the real face's closely related c(4×2). The modified layer is the lowest, in r²SCAN+rVV10 in our DFT code, of those that learned potentials proposed after 10,077 trial structures. A plasma leaves a layer that is less ordered, and often thicker. Its lattice is r²SCAN+rVV10's, from our DFT code. Its free atoms were relaxed in r²SCAN in VASP, to a largest force of 0.03 eV/Å.", "threshold_in_r²SCAN": {"eV": 12.1, "between_eV": [12.01, 12.67], "found": "where the spare energy vanishes, by interpolation", "the_Ge_leaves_just_above_it_as": "Ge", "ratio_to_the_frozen_removal_energy": 1.45}, "the_kicked_atoms": {"about": "In r²SCAN, before the kick. Bonds are judged by distance, up to 1.25 times the covalent radii's sum, but none is counted between a compound's cations, and only one for an H on a non-metal. Bader's charges scatter by about 0.1 e between like atoms, and divide a bond between the host's own atoms unreliably.", "kicked_mass_Da": 72.6, "depth_of_the_Ge_under_the_highest_atom_Å": 0.0, "bonds_to_the_rest_Å": {"Ge–O": [1.8, 1.81]}, "Bader_charges_e": {"the_kicked_Ge": 1.22, "mean_of_the_atoms_that_hold_it": {"O": -1.19}}, "the_slab's_gap_on_these_k_points_eV": 0.28}, "frozen_removal_energy": {"about": "The energy to take the kicked atoms far away with every atom frozen, theirs and the slab's, as single points on the r²SCAN structure. The slab and the free atoms are each neutral, and each the lowest that a few starting spins led to. The other methods start from r²SCAN's electronic states, and only rVV10 has long-range dispersion. Nothing relaxes, so it's more than a desorption energy.", "eV": {"r²SCAN": 8.37, "r²SCAN+rVV10": 8.48, "PBEsol": 8.51, "RPBE": 7.5, "HSE06": 8.34}, "the_methods": "agree that it costs energy", "spread_eV": 1.02, "spread_%_of_r²SCAN's": 12.2, "moments_in_r²SCAN_μB": {"free Ge": 2, "the slab that is left": 2.0}}, "trials_in_r²SCAN": [{"kick_eV": 9.0, "outcome": "the Ge turned back", "after_fs": 113, "steps_calculated": 47, "highest_rise_Å": 1.65, "gained_by_changes_of_spin_state_eV": 0.03, "drift_of_the_total_energy_%_of_the_kick": 1.7}, {"kick_eV": 12.01, "outcome": "Ge comes clear, but would fall back", "after_fs": 217, "steps_calculated": 88, "highest_rise_Å": 3.96, "kinetic_energy_along_the_normal_eV": 0.12, "binding_that_remains_eV": 0.29, "spare_eV": -0.2, "gained_by_changes_of_spin_state_eV": 0.03, "drift_of_the_total_energy_%_of_the_kick": 0.3}, {"kick_eV": 12.67, "outcome": "Ge leaves", "after_fs": 143, "steps_calculated": 63, "highest_rise_Å": 4.06, "kinetic_energy_along_the_normal_eV": 1.27, "binding_that_remains_eV": 0.24, "spare_eV": 0.94, "gained_by_changes_of_spin_state_eV": 0.03, "drift_of_the_total_energy_%_of_the_kick": 0.7}], "the_slowest_flight_that_left": {"about": "In r²SCAN, after the kick of 12.67 eV. The rise, the kinetic energy and the pull are along the normal, for the centre of mass of the kicked atoms with any ligands that hung on them, less any that have broken away. Their moment is that within the PAW spheres, which hold only part of it.", "columns": ["fs", "rise_Å", "kinetic_energy_eV", "the_cell's_potential_energy_eV", "pull_back_eV_per_Å", "moment_μB"], "rows": [[9.26, 0.52, 10.75, 1.79, 5.97, 0.0], [20.15, 1.05, 7.25, 4.76, 6.71, 0.0], [33.73, 1.58, 4.48, 7.1, 3.81, 0.39], [47.51, 2.01, 3.03, 8.11, 2.83, 0.45], [68.39, 2.54, 2.11, 9.05, 0.93, 0.64], [91.37, 3.06, 1.7, 9.69, 0.77, 0.66], [114.95, 3.53, 1.42, 9.44, 0.4, 0.69], [139.83, 4.0, 1.28, 9.66, 0.21, 0.71]], "hardest_pull_eV_per_Å": 6.77, "at_a_rise_of_Å": 0.96, "as_Ge_comes_clear": {"angle_from_the_normal_deg": 27, "kinetic_energy_of_its_sideways_motion_eV": 0.32, "kinetic_energy_of_the_slab_eV": 1.53, "largest_move_of_an_atom_of_the_slab_Å": 1.14}}, "least_energy_of_a_particle_that_could_give_the_kick": {"about": "By the kinematics of one elastic head-on collision, from the r²SCAN threshold. They hold only for one direct hit from behind the atom, as by an electron that has crossed a thin foil, and aren't thresholds for a plasma's ions.", "an_ion_eV": {"He": 61.2, "Ne": 17.8, "Ar": 13.2, "Kr": 12.2, "Xe": 13.2}, "an_electron_keV": 308.0}, "tests_of_the_method": {"The frozen removal energy in r²SCAN on a Γ-centred 3×3 mesh": {"eV": 8.37, "difference_eV": 0.0, "difference_%": 0.0}}, "structure": {"about": "In Å, with atoms counted from 0.", "cell": [[11.313, 0.0, 0.0], [0.0, 11.313, 0.0], [0.0, 0.0, 26.0]], "symbols": ["Ge", "Ge", "Ge", "Ge", "Ge", "Ge", "Ge", "Ge", "Ge", "Ge", "Ge", "Ge", "Ge", "Ge", "Ge", "Ge", "H", "H", "H", "H", "H", "H", "H", "H", "H", "H", "H", "H", "H", "H", "H", "H", "Ge", "Ge", "Ge", "Ge", "Ge", "Ge", "Ge", "Ge", "Ge", "Ge", "Ge", "Ge", "Ge", "Ge", "Ge", "Ge", "Ge", "Ge", "Ge", "Ge", "Ge", "Ge", "Ge", "Ge", "Ge", "Ge", "Ge", "Ge", "Ge", "Ge", "Ge", "Ge", "Ge", "Ge", "O", "O", "Ge", "Ge", "Ge", "Ge", "Ge", "Ge", "O", "O", "O", "O", "O", "O"], "positions": [[8.485, 5.657, 2.938], [0.0, 8.485, 2.938], [8.485, 0.0, 2.938], [0.0, 2.828, 2.938], [2.828, 5.657, 2.938], [5.657, 8.485, 2.938], [2.828, 0.0, 2.938], [5.657, 2.828, 2.938], [9.899, 4.243, 4.352], [1.414, 7.071, 4.352], [9.899, 9.899, 4.352], [1.414, 1.414, 4.352], [4.243, 4.243, 4.352], [7.071, 7.071, 4.352], [4.243, 9.899, 4.352], [7.071, 1.414, 4.352], [7.63, 4.815, 2.007], [9.34, 6.498, 2.007], [0.842, 9.34, 2.007], [10.472, 7.63, 2.007], [7.648, 10.459, 2.0], [9.322, 0.855, 2.0], [10.459, 1.992, 2.0], [0.855, 3.665, 2.0], [1.992, 4.802, 2.0], [3.665, 6.511, 2.0], [4.802, 7.648, 2.0], [6.511, 9.322, 2.0], [1.974, 10.472, 2.007], [3.683, 0.842, 2.007], [4.815, 1.974, 2.007], [6.498, 3.683, 2.007], [-0.018, 5.666, 5.749], [2.853, 8.485, 5.776], [11.299, 0.028, 5.789], [2.815, 2.851, 5.746], [1.395, 4.274, 7.156], [4.243, 7.089, 7.259], [1.45, 9.934, 7.151], [4.249, 1.421, 7.099], [2.77, 5.675, 8.636], [5.706, 8.495, 8.702], [2.893, 0.055, 8.579], [5.661, 2.744, 8.606], [4.441, 10.152, 10.02], [6.65, 0.92, 10.083], [-5.626, -0.031, 5.768], [-2.818, 2.81, 5.786], [5.637, -5.65, 5.789], [-2.825, -2.841, 5.742], [-4.196, -1.462, 7.199], [-1.421, 1.425, 7.277], [-4.265, 4.214, 7.175], [-1.441, -4.257, 7.165], [-2.838, -0.054, 8.69], [-0.017, 2.93, 8.648], [-2.929, -5.652, 8.602], [0.043, -2.83, 8.484], [-1.376, 4.422, 10.064], [1.243, -4.286, 10.011], [4.058, 4.05, 9.964], [7.05, 7.017, 10.187], [5.687, 5.283, 11.463], [9.207, 9.991, 14.051], [-0.388, 6.055, 11.794], [7.979, 2.919, 10.886], [2.874, 2.868, 10.686], [8.688, 8.655, 12.96], [-1.366, -1.563, 9.983], [1.674, 1.719, 9.96], [0.151, -0.583, 11.676], [4.097, 6.863, 13.863], [-2.205, -3.445, 11.376], [2.707, -2.596, 11.229], [-0.819, -0.414, 13.162], [0.844, 1.047, 11.402], [3.664, 7.667, 12.311], [1.525, -1.635, 12.19], [6.976, 4.037, 11.806], [5.239, 5.665, 13.151]], "held_atoms": [0, 1, 2, 3, 4, 5, 6, 7, 8, 9, 10, 11, 12, 13, 14, 15, 16, 17, 18, 19, 20, 21, 22, 23, 24, 25, 26, 27, 28, 29, 30, 31], "kicked_atoms": [63], "direction_of_the_kick": [0, 0, 1], "moves_of_over_0.2_Å_by_the_end_of_the_trial_at_12.67_eV": {"Ge 57": [-0.13, 0.07, 0.24], "Ge 61": [0.05, 0.07, 0.19], "Ge 63": [1.02, -0.28, 4.06], "O 67": [-0.04, -0.24, 0.74], "Ge 68": [-0.03, 0.08, 0.52], "Ge 69": [-0.2, -0.17, 0.28], "Ge 70": [-0.05, -0.02, 0.67], "Ge 72": [-0.18, 0.17, 0.62], "O 74": [0.46, 0.26, 1.02], "O 75": [-0.18, 0.01, 0.32], "O 77": [-0.02, -0.12, 0.32]}}, "run_times": ["r²SCAN relaxation in VASP (80 atoms): 1,156 s on 32 vCPUs (AMD EPYC).", "single point in VASP (r²SCAN), 6 runs (79 to 80 atoms): 95 to 2,092 s each on 32 vCPUs (AMD EPYC, Intel Xeon).", "single points of a free atom or molecule in VASP, in several spin states (r²SCAN) (1 atoms): 32 s on 16 vCPUs (AMD EPYC).", "a leg of a r²SCAN trajectory in VASP, 14 runs (80 atoms): 3,261 to 7,267 s each on 32 vCPUs (AMD EPYC, Intel Xeon).", "single points in VASP (r²SCAN, r²SCAN+rVV10, PBEsol, RPBE), 2 runs (79 to 80 atoms): 395 to 672 s each on 32 vCPUs (AMD EPYC, Intel Xeon).", "single points of a free atom or molecule in VASP, in several spin states (r²SCAN, r²SCAN+rVV10, PBEsol, RPBE) (1 atoms): 58 s on 16 vCPUs (Intel Xeon).", "r²SCAN single point in VASP, with Bader's charges by critic2 (80 atoms): 151 s on 32 vCPUs (AMD EPYC).", "single points in VASP (r²SCAN, HSE06), 2 runs (79 to 80 atoms): 1,591 to 2,588 s each on 32 vCPUs (AMD EPYC).", "single points of a free atom or molecule in VASP, in several spin states (r²SCAN, HSE06) (1 atoms): 72 s on 16 vCPUs (AMD EPYC)."]}